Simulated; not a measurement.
{"material": "amorphous Nd₀.₉Si₀.₁O₁.₅₅ on GaN", "family": "amorphous insulators on GaN and silicon carbide", "design": {"channel": "GaN", "host": "Nd", "guest": "Si", "share": 0.1, "nitrogen": 0}, "what": "one periodic stack of amorphous Nd₀.₉Si₀.₁O₁.₅₅ and GaN(0001), with two interfaces", "formula": "Ga120Nd36H18N120O71Si4", "method": "Quenched from the melt with the learned potential PET-MAD, and partly relaxed in r²SCAN (our DFT code) with the channel's inner planes held. The barriers use this stack's line-up, HSE06 edges for the channel, and dielectric-dependent PBE0 edges for the vibrating glass. The channel is two mirrored halves, whose backs are capped with hydrogen and face each other across a gap.", "check_against_measurements": {"summary": "Barriers for holes were compared with 18 photoemission values from three groups, mostly of simple oxides on GaN. A change of insulator within one group's values was 0.63 eV off, against 1.03 eV for predicting no change, but among the metal oxides alone it was hardly better than predicting no change. Barriers for electrons failed the same check (1.6 eV off, no better than no change), and oxynitrides, the interface's own dipole and the other properties are unchecked.", "properties": {"barrier for holes": {"bar": "missed, with an error in a change of 0.63 eV, where 0.5 was allowed and predicting no change gives 1.03", "least_change_taken_as_resolved": "0.65 eV"}}, "failed": {"barrier for electrons": "an error in a change of 1.63 eV, against a bar of 0.50 and 1.60 for predicting no change"}}, "known_limit": "Against 12 measured cases on GaN and SiC, ten of this method's conduction edges were within about 0.8 eV, as often high as low. MgO's was about 3 eV too low, and that of an oxide of Al and Ti 1.5 eV too high. So a change in the barrier for electrons between insulators was no better than predicting none. Where our DFT code holds a lanthanide's 4f shell in the core, it uses pslibrary's PAW files with an added f projector. That projector was set by agreement with VASP, so a repeat in VASP isn't wholly independent.", "caveats": ["The learned potential treated Nd as La. DFT has Nd with its 4f shell in the core, so the edges leave out any 4f levels.", "By our own rule, a cell is partly crystallised if its cations' strongest Bragg peak is over half a perfect crystal's. Glassy ones have 0.15 to 0.4 of it, and some lie between.", "The hybrid's gaps of these glasses can miss those of real films by about 2 eV either way. Silica's is 9.9 eV against a measured 8.9 (Afanas'ev and Stesmans, 2000), and MgO's barriers on GaN are 2.3 eV for holes and 0.1 for electrons, against a measured 1.2 and 2.8 (Supardan and colleagues, 2019)."], "quench_ps": 13.8, "partly_crystallised": false, "strongest_bragg_peak_of_the_cations": 0.265, "barriers_ev": {"electrons": 1.593, "holes": 0.544}, "r2scan_gap_at_one_k_point_ev": 2.235, "largest_force_left_ev_angstrom": 0.19, "structure_from_learned_potential": {"lattice_angstrom": [[9.567, 5.524, 0.0], [-9.567, 5.524, 0.0], [0.0, 0.0, 48.444]], "sites_fractional": [["Ga", 0.996, 0.4969, 0.572], ["Ga", 0.1632, 0.833, 0.5707], ["Ga", 0.99, 0.9951, 0.5815], ["Ga", 0.1697, 0.3344, 0.581], ["Ga", 0.3325, 0.6631, 0.5791], ["Ga", 0.3223, 0.1585, 0.5803], ["Ga", 0.5043, 0.4937, 0.5804], ["Ga", 0.6614, 0.8203, 0.5801], ["Ga", 0.499, 0.9939, 0.5811], ["Ga", 0.6653, 0.3252, 0.579], ["Ga", 0.8465, 0.6631, 0.5775], ["Ga", 0.8294, 0.1621, 0.5807], ["N", 0.1642, 0.6646, 0.565], ["N", 0.3338, 0.9973, 0.5659], ["N", 0.1586, 0.163, 0.5669], ["N", 0.3371, 0.4982, 0.5666], ["N", 0.4976, 0.8281, 0.5663], ["N", 0.4951, 0.3233, 0.5669], ["N", 0.6732, 0.6597, 0.5665], ["N", 0.8251, 0.9937, 0.5667], ["N", 0.6634, 0.1585, 0.5659], ["N", 0.8286, 0.4909, 0.5637], ["N", 0.9998, 0.8374, 0.5643], ["N", 0.0004, 0.3308, 0.5669], ["Ga", 0.1681, 0.6662, 0.5236], ["Ga", 0.3367, 0.0028, 0.5249], ["Ga", 0.1655, 0.1659, 0.5264], ["Ga", 0.3342, 0.4992, 0.5261], ["Ga", 0.5007, 0.8336, 0.526], ["Ga", 0.4993, 0.3323, 0.5262], ["Ga", 0.6667, 0.6658, 0.526], ["Ga", 0.832, 0.999, 0.5263], ["Ga", 0.6666, 0.1654, 0.5259], ["Ga", 0.8308, 0.4986, 0.5238], ["Ga", 0.9979, 0.8348, 0.5241], ["Ga", 0.0, 0.3302, 0.5253], ["N", 0.0, 0.5, 0.5124], ["N", 0.1667, 0.8333, 0.5124], ["N", 0.0, 0.0, 0.5124], ["N", 0.1667, 0.3333, 0.5124], ["N", 0.3333, 0.6667, 0.5124], ["N", 0.3333, 0.1667, 0.5124], ["N", 0.5, 0.5, 0.5124], ["N", 0.6667, 0.8333, 0.5124], ["N", 0.5, 0.0, 0.5124], ["N", 0.6667, 0.3333, 0.5124], ["N", 0.8333, 0.6667, 0.5124], ["N", 0.8333, 0.1667, 0.5124], ["Ga", 0.0, 0.5, 0.472], ["Ga", 0.1667, 0.8333, 0.472], ["Ga", 0.0, 0.0, 0.472], ["Ga", 0.1667, 0.3333, 0.472], ["Ga", 0.3333, 0.6667, 0.472], ["Ga", 0.3333, 0.1667, 0.472], ["Ga", 0.5, 0.5, 0.472], ["Ga", 0.6667, 0.8333, 0.472], ["Ga", 0.5, 0.0, 0.472], ["Ga", 0.6667, 0.3333, 0.472], ["Ga", 0.8333, 0.6667, 0.472], ["Ga", 0.8333, 0.1667, 0.472], ["N", 0.1667, 0.6667, 0.4587], ["N", 0.3333, 1.0, 0.4587], ["N", 0.1667, 0.1667, 0.4587], ["N", 0.3333, 0.5, 0.4587], ["N", 0.5, 0.8333, 0.4587], ["N", 0.5, 0.3333, 0.4587], ["N", 0.6667, 0.6667, 0.4587], ["N", 0.8333, 1.0, 0.4587], ["N", 0.6667, 0.1667, 0.4587], ["N", 0.8333, 0.5, 0.4587], ["N", 0.0, 0.8333, 0.4587], ["N", 1.0, 0.3333, 0.4587], ["Ga", 0.1667, 0.6667, 0.4183], ["Ga", 0.3333, 1.0, 0.4183], ["Ga", 0.1667, 0.1667, 0.4183], ["Ga", 0.3333, 0.5, 0.4183], ["Ga", 0.5, 0.8333, 0.4183], ["Ga", 0.5, 0.3333, 0.4183], ["Ga", 0.6667, 0.6667, 0.4183], ["Ga", 0.8333, 1.0, 0.4183], ["Ga", 0.6667, 0.1667, 0.4183], ["Ga", 0.8333, 0.5, 0.4183], ["Ga", 0.0, 0.8333, 0.4183], ["Ga", 1.0, 0.3333, 0.4183], ["N", 0.0, 0.5, 0.4051], ["N", 0.1667, 0.8333, 0.4051], ["N", 0.0, 0.0, 0.4051], ["N", 0.1667, 0.3333, 0.4051], ["N", 0.3333, 0.6667, 0.4051], ["N", 0.3333, 0.1667, 0.4051], ["N", 0.5, 0.5, 0.4051], ["N", 0.6667, 0.8333, 0.4051], ["N", 0.5, 0.0, 0.4051], ["N", 0.6667, 0.3333, 0.4051], ["N", 0.8333, 0.6667, 0.4051], ["N", 0.8333, 0.1667, 0.4051], ["Ga", 0.0, 0.5, 0.3647], ["Ga", 0.1667, 0.8333, 0.3647], ["Ga", 0.0, 0.0, 0.3647], ["Ga", 0.1667, 0.3333, 0.3647], ["Ga", 0.3333, 0.6667, 0.3647], ["Ga", 0.3333, 0.1667, 0.3647], ["Ga", 0.5, 0.5, 0.3647], ["Ga", 0.6667, 0.8333, 0.3647], ["Ga", 0.5, 0.0, 0.3647], ["Ga", 0.6667, 0.3333, 0.3647], ["Ga", 0.8333, 0.6667, 0.3647], ["Ga", 0.8333, 0.1667, 0.3647], ["N", 0.1667, 0.6667, 0.3515], ["N", 0.3333, 1.0, 0.3515], ["N", 0.1667, 0.1667, 0.3515], ["N", 0.3333, 0.5, 0.3515], ["N", 0.5, 0.8333, 0.3515], ["N", 0.5, 0.3333, 0.3515], ["N", 0.6667, 0.6667, 0.3515], ["N", 0.8333, 1.0, 0.3515], ["N", 0.6667, 0.1667, 0.3515], ["N", 0.8333, 0.5, 0.3515], ["N", 0.0, 0.8333, 0.3515], ["N", 1.0, 0.3333, 0.3515], ["H", 0.3333, 1.0, 0.3305], ["H", 0.1667, 0.1667, 0.3305], ["H", 0.3333, 0.5, 0.3305], ["H", 0.5, 0.8333, 0.3305], ["H", 0.6667, 0.6667, 0.3305], ["H", 0.6667, 0.1667, 0.3305], ["H", 0.8333, 0.5, 0.3305], ["H", 0.0, 0.8333, 0.3305], ["H", 1.0, 0.3333, 0.3305], ["Ga", 0.0011, 0.501, 0.9988], ["Ga", 0.159, 0.8277, 0.0008], ["Ga", 0.9933, 0.9945, 0.9983], ["Ga", 0.1705, 0.3329, 0.9979], ["Ga", 0.3313, 0.6707, 0.0001], ["Ga", 0.3343, 0.1601, 0.9993], ["Ga", 0.5023, 0.4935, 0.9986], ["Ga", 0.6611, 0.8269, 0.9984], ["Ga", 0.5094, 0.0005, 0.0029], ["Ga", 0.6686, 0.3283, 0.0028], ["Ga", 0.8314, 0.6648, 0.0086], ["Ga", 0.8396, 0.1646, 0.0031], ["N", 0.1629, 0.6646, 0.0139], ["N", 0.3344, 0.9936, 0.0126], ["N", 0.1656, 0.1621, 0.0115], ["N", 0.3368, 0.5012, 0.0115], ["N", 0.5004, 0.8308, 0.0141], ["N", 0.4998, 0.3274, 0.0132], ["N", 0.663, 0.6618, 0.0136], ["N", 0.8289, 0.9923, 0.0134], ["N", 0.6725, 0.1659, 0.0157], ["N", 0.8335, 0.498, 0.0139], ["N", 0.997, 0.8334, 0.0144], ["N", 0.0056, 0.3358, 0.0127], ["Ga", 0.1665, 0.6663, 0.0537], ["Ga", 0.3336, 0.9995, 0.0535], ["Ga", 0.1665, 0.1665, 0.0526], ["Ga", 0.3334, 0.5, 0.0526], ["Ga", 0.5001, 0.8325, 0.054], ["Ga", 0.4993, 0.3327, 0.0536], ["Ga", 0.6636, 0.6662, 0.0544], ["Ga", 0.8326, 0.9981, 0.0536], ["Ga", 0.6673, 0.1661, 0.0552], ["Ga", 0.8341, 0.4982, 0.0548], ["Ga", 0.0018, 0.8359, 0.0549], ["Ga", 0.0019, 0.3344, 0.0534], ["N", 0.0, 0.5, 0.0668], ["N", 0.1667, 0.8333, 0.0668], ["N", 0.0, 0.0, 0.0668], ["N", 0.1667, 0.3333, 0.0668], ["N", 0.3333, 0.6667, 0.0668], ["N", 0.3333, 0.1667, 0.0668], ["N", 0.5, 0.5, 0.0668], ["N", 0.6667, 0.8333, 0.0668], ["N", 0.5, 0.0, 0.0668], ["N", 0.6667, 0.3333, 0.0668], ["N", 0.8333, 0.6667, 0.0668], ["N", 0.8333, 0.1667, 0.0668], ["Ga", 0.0, 0.5, 0.1072], ["Ga", 0.1667, 0.8333, 0.1072], ["Ga", 0.0, 0.0, 0.1072], ["Ga", 0.1667, 0.3333, 0.1072], ["Ga", 0.3333, 0.6667, 0.1072], ["Ga", 0.3333, 0.1667, 0.1072], ["Ga", 0.5, 0.5, 0.1072], ["Ga", 0.6667, 0.8333, 0.1072], ["Ga", 0.5, 0.0, 0.1072], ["Ga", 0.6667, 0.3333, 0.1072], ["Ga", 0.8333, 0.6667, 0.1072], ["Ga", 0.8333, 0.1667, 0.1072], ["N", 0.1667, 0.6667, 0.1204], ["N", 0.3333, 1.0, 0.1204], ["N", 0.1667, 0.1667, 0.1204], ["N", 0.3333, 0.5, 0.1204], ["N", 0.5, 0.8333, 0.1204], ["N", 0.5, 0.3333, 0.1204], ["N", 0.6667, 0.6667, 0.1204], ["N", 0.8333, 1.0, 0.1204], ["N", 0.6667, 0.1667, 0.1204], ["N", 0.8333, 0.5, 0.1204], ["N", 0.0, 0.8333, 0.1204], ["N", 1.0, 0.3333, 0.1204], ["Ga", 0.1667, 0.6667, 0.1608], ["Ga", 0.3333, 1.0, 0.1608], ["Ga", 0.1667, 0.1667, 0.1608], ["Ga", 0.3333, 0.5, 0.1608], ["Ga", 0.5, 0.8333, 0.1608], ["Ga", 0.5, 0.3333, 0.1608], ["Ga", 0.6667, 0.6667, 0.1608], ["Ga", 0.8333, 1.0, 0.1608], ["Ga", 0.6667, 0.1667, 0.1608], ["Ga", 0.8333, 0.5, 0.1608], ["Ga", 0.0, 0.8333, 0.1608], ["Ga", 1.0, 0.3333, 0.1608], ["N", 0.0, 0.5, 0.174], ["N", 0.1667, 0.8333, 0.174], ["N", 0.0, 0.0, 0.174], ["N", 0.1667, 0.3333, 0.174], ["N", 0.3333, 0.6667, 0.174], ["N", 0.3333, 0.1667, 0.174], ["N", 0.5, 0.5, 0.174], ["N", 0.6667, 0.8333, 0.174], ["N", 0.5, 0.0, 0.174], ["N", 0.6667, 0.3333, 0.174], ["N", 0.8333, 0.6667, 0.174], ["N", 0.8333, 0.1667, 0.174], ["Ga", 0.0, 0.5, 0.2144], ["Ga", 0.1667, 0.8333, 0.2144], ["Ga", 0.0, 0.0, 0.2144], ["Ga", 0.1667, 0.3333, 0.2144], ["Ga", 0.3333, 0.6667, 0.2144], ["Ga", 0.3333, 0.1667, 0.2144], ["Ga", 0.5, 0.5, 0.2144], ["Ga", 0.6667, 0.8333, 0.2144], ["Ga", 0.5, 0.0, 0.2144], ["Ga", 0.6667, 0.3333, 0.2144], ["Ga", 0.8333, 0.6667, 0.2144], ["Ga", 0.8333, 0.1667, 0.2144], ["N", 0.1667, 0.6667, 0.2277], ["N", 0.3333, 1.0, 0.2277], ["N", 0.1667, 0.1667, 0.2277], ["N", 0.3333, 0.5, 0.2277], ["N", 0.5, 0.8333, 0.2277], ["N", 0.5, 0.3333, 0.2277], ["N", 0.6667, 0.6667, 0.2277], ["N", 0.8333, 1.0, 0.2277], ["N", 0.6667, 0.1667, 0.2277], ["N", 0.8333, 0.5, 0.2277], ["N", 0.0, 0.8333, 0.2277], ["N", 1.0, 0.3333, 0.2277], ["H", 0.3333, 1.0, 0.2487], ["H", 0.1667, 0.1667, 0.2487], ["H", 0.3333, 0.5, 0.2487], ["H", 0.5, 0.8333, 0.2487], ["H", 0.6667, 0.6667, 0.2487], ["H", 0.6667, 0.1667, 0.2487], ["H", 0.8333, 0.5, 0.2487], ["H", 0.0, 0.8333, 0.2487], ["H", 1.0, 0.3333, 0.2487], ["Nd", 0.702, 0.9268, 0.7667], ["O", 0.5193, 0.4897, 0.6185], ["O", 0.0646, 0.586, 0.6671], ["O", 0.9175, 0.6573, 0.612], ["O", 0.6304, 0.7889, 0.9619], ["Nd", 0.1123, 0.1508, 0.6459], ["Nd", 0.8546, 0.973, 0.8413], ["O", 0.2122, 0.4949, 0.9009], ["O", 0.3442, 0.3056, 0.9049], ["O", 0.1128, 0.4534, 0.7347], ["O", 0.5451, 0.73, 0.9042], ["O", 0.4152, 0.0716, 0.9062], ["Nd", 0.4101, 0.1843, 0.8671], ["O", 0.1249, 0.8287, 0.9636], ["O", 0.7913, 0.8308, 0.6725], ["Si", 0.6432, 0.3506, 0.81], ["Nd", 0.2267, 0.0303, 0.7201], ["O", 0.6968, 0.4477, 0.6656], ["O", 0.625, 0.373, 0.8888], ["O", 0.7847, 0.4486, 0.725], ["O", 0.7238, 0.4499, 0.8364], ["O", 0.2454, 0.4024, 0.7926], ["Si", 0.698, 0.167, 0.9529], ["Si", 0.894, 0.8831, 0.699], ["O", 0.0019, 0.1524, 0.8096], ["Nd", 0.3696, 0.5301, 0.6435], ["O", 0.4285, 0.7829, 0.6695], ["O", 0.7187, 0.2555, 0.804], ["O", 0.1766, 0.3347, 0.9595], ["O", 0.4181, 0.7062, 0.7755], ["O", 0.1843, 0.3495, 0.619], ["Nd", 0.5239, 0.9176, 0.8834], ["Nd", 0.1935, 0.3295, 0.8708], ["Nd", 0.2535, 0.7914, 0.6447], ["O", 0.8112, 0.7268, 0.9116], ["Nd", 0.0085, 0.3613, 0.9309], ["O", 0.344, 0.1411, 0.9615], ["Nd", 0.4911, 0.6583, 0.8184], ["O", 0.4769, 0.2408, 0.8138], ["O", 0.2014, 0.2196, 0.744], ["Nd", 0.629, 0.5868, 0.8793], ["O", 0.4858, 0.9875, 0.6191], ["Nd", 0.7888, 0.3172, 0.8703], ["O", 0.7193, 0.7265, 0.842], ["O", 0.6459, 0.1266, 0.6714], ["Nd", 0.9719, 0.67, 0.9293], ["O", 0.5386, 0.0035, 0.7635], ["O", 0.0352, 0.9232, 0.8168], ["Nd", 0.678, 0.2498, 0.7524], ["Nd", 0.0017, 0.2098, 0.719], ["Nd", 0.2415, 0.7942, 0.7714], ["O", 0.8369, 0.1706, 0.6186], ["Nd", 0.4008, 0.5787, 0.9377], ["O", 0.6626, 0.9323, 0.8142], ["Nd", 0.3293, 0.4947, 0.7495], ["O", 0.2916, 0.1238, 0.6176], ["O", 0.8187, 0.9147, 0.7253], ["O", 0.0258, 0.4043, 0.8454], ["O", 0.2935, 0.6509, 0.6159], ["Nd", 0.159, 0.6345, 0.8694], ["O", 0.4185, 0.474, 0.852], ["Nd", 0.8708, 0.6738, 0.8123], ["Nd", 0.8637, 0.3519, 0.6501], ["Nd", 0.6955, 0.9705, 0.6438], ["O", 0.9469, 0.4922, 0.8989], ["Nd", 0.2128, 0.16, 0.7913], ["O", 0.8353, 0.1655, 0.9644], ["Si", 0.1273, 0.9215, 0.8433], ["O", 0.9869, 0.5124, 0.9616], ["O", 0.1421, 0.0469, 0.8639], ["O", 0.9455, 0.775, 0.71], ["Nd", 0.7689, 0.6372, 0.7461], ["O", 0.9705, 0.2433, 0.6743], ["O", 0.5454, 0.5398, 0.7297], ["O", 0.5591, 0.0273, 0.9642], ["O", 0.0403, 0.7574, 0.8529], ["O", 0.9577, 0.974, 0.6186], ["O", 0.7401, 0.7458, 0.7839], ["O", 0.1928, 0.7664, 0.9076], ["Nd", 0.0313, 0.5942, 0.712], ["O", 0.579, 0.1154, 0.8565], ["Nd", 0.0041, 0.3399, 0.7974], ["O", 0.3266, 0.9873, 0.6756], ["Nd", 0.7785, 0.9039, 0.927], ["O", 0.6898, 0.3255, 0.6161], ["O", 0.7493, 0.9908, 0.8801], ["Nd", 0.5287, 0.3079, 0.9325], ["O", 0.2359, 0.9944, 0.7672], ["O", 0.003, 0.6545, 0.7746], ["O", 0.345, 0.3277, 0.6713], ["O", 0.717, 0.1875, 0.9201], ["O", 0.0399, 0.0318, 0.6931], ["Nd", 0.5372, 0.3768, 0.6992], ["Nd", 0.3313, 0.9065, 0.9424], ["O", 0.6336, 0.7791, 0.6176], ["Nd", 0.7512, 0.6468, 0.6391], ["O", 0.2851, 0.9659, 0.8338], ["Nd", 0.159, 0.1349, 0.9344], ["O", 0.6899, 0.3021, 0.9653], ["O", 0.2448, 0.8093, 0.7255], ["O", 0.9681, 0.9806, 0.9607], ["O", 0.5129, 0.4735, 0.9611], ["O", 0.8481, 0.1801, 0.7564], ["O", 0.3243, 0.699, 0.9629], ["Nd", 0.5068, 0.0164, 0.8136], ["O", 0.0298, 0.1899, 0.9057], ["Nd", 0.4926, 0.1892, 0.642], ["Nd", 0.4794, 0.9558, 0.7018], ["O", 0.4786, 0.167, 0.7223], ["O", 0.6767, 0.4469, 0.7825], ["O", 0.4001, 0.7727, 0.8455]]}, "structure_after_r2scan": {"lattice_angstrom": [[9.567, 5.524, 0.0], [-9.567, 5.524, 0.0], [0.0, 0.0, 48.444]], "sites_fractional": [["Ga", 0.9976, 0.5005, 0.5726], ["Ga", 0.1641, 0.8379, 0.5716], ["Ga", 0.9933, 0.0043, 0.5824], ["Ga", 0.1704, 0.3384, 0.5819], ["Ga", 0.3317, 0.6669, 0.5796], ["Ga", 0.3265, 0.1661, 0.5809], ["Ga", 0.504, 0.5009, 0.5811], ["Ga", 0.6651, 0.8281, 0.5817], ["Ga", 0.4947, 0.995, 0.5811], ["Ga", 0.6658, 0.3295, 0.5801], ["Ga", 0.843, 0.6677, 0.5787], ["Ga", 0.8291, 0.1673, 0.5804], ["N", 0.1645, 0.6692, 0.5648], ["N", 0.3327, 0.0029, 0.5655], ["N", 0.1618, 0.1685, 0.5671], ["N", 0.3364, 0.5022, 0.5667], ["N", 0.4991, 0.8312, 0.5669], ["N", 0.4977, 0.3313, 0.5672], ["N", 0.6723, 0.6657, 0.5667], ["N", 0.8278, 0.9995, 0.5668], ["N", 0.661, 0.1616, 0.5661], ["N", 0.8301, 0.4962, 0.5645], ["N", 0.9996, 0.8417, 0.5653], ["N", 0.0018, 0.3348, 0.5667], ["Ga", 0.1681, 0.6669, 0.524], ["Ga", 0.3363, 0.0034, 0.5251], ["Ga", 0.1657, 0.1666, 0.5268], ["Ga", 0.3341, 0.4996, 0.5265], ["Ga", 0.5012, 0.8339, 0.5266], ["Ga", 0.4995, 0.3334, 0.5267], ["Ga", 0.6664, 0.6666, 0.5265], ["Ga", 0.8321, 0.9994, 0.5267], ["Ga", 0.6659, 0.1657, 0.5263], ["Ga", 0.8307, 0.499, 0.5246], ["Ga", 0.9978, 0.8353, 0.5249], ["Ga", 0.0005, 0.3309, 0.5256], ["N", 0.0, 0.5, 0.5124], ["N", 0.1667, 0.8333, 0.5124], ["N", 0.0, 0.0, 0.5124], ["N", 0.1667, 0.3333, 0.5124], ["N", 0.3333, 0.6667, 0.5124], ["N", 0.3333, 0.1667, 0.5124], ["N", 0.5, 0.5, 0.5124], ["N", 0.6667, 0.8333, 0.5124], ["N", 0.5, 0.0, 0.5124], ["N", 0.6667, 0.3333, 0.5124], ["N", 0.8333, 0.6667, 0.5124], ["N", 0.8333, 0.1667, 0.5124], ["Ga", 0.0, 0.5, 0.472], ["Ga", 0.1667, 0.8333, 0.472], ["Ga", 0.0, 0.0, 0.472], ["Ga", 0.1667, 0.3333, 0.472], ["Ga", 0.3333, 0.6667, 0.472], ["Ga", 0.3333, 0.1667, 0.472], ["Ga", 0.5, 0.5, 0.472], ["Ga", 0.6667, 0.8333, 0.472], ["Ga", 0.5, 0.0, 0.472], ["Ga", 0.6667, 0.3333, 0.472], ["Ga", 0.8333, 0.6667, 0.472], ["Ga", 0.8333, 0.1667, 0.472], ["N", 0.1667, 0.6667, 0.4587], ["N", 0.3333, 1.0, 0.4587], ["N", 0.1667, 0.1667, 0.4587], ["N", 0.3333, 0.5, 0.4587], ["N", 0.5, 0.8333, 0.4587], ["N", 0.5, 0.3333, 0.4587], ["N", 0.6667, 0.6667, 0.4587], ["N", 0.8333, 1.0, 0.4587], ["N", 0.6667, 0.1667, 0.4587], ["N", 0.8333, 0.5, 0.4587], ["N", 0.0, 0.8333, 0.4587], ["N", 1.0, 0.3333, 0.4587], ["Ga", 0.1667, 0.6667, 0.4183], ["Ga", 0.3333, 1.0, 0.4183], ["Ga", 0.1667, 0.1667, 0.4183], ["Ga", 0.3333, 0.5, 0.4183], ["Ga", 0.5, 0.8333, 0.4183], ["Ga", 0.5, 0.3333, 0.4183], ["Ga", 0.6667, 0.6667, 0.4183], ["Ga", 0.8333, 1.0, 0.4183], ["Ga", 0.6667, 0.1667, 0.4183], ["Ga", 0.8333, 0.5, 0.4183], ["Ga", 0.0, 0.8333, 0.4183], ["Ga", 1.0, 0.3333, 0.4183], ["N", 0.0, 0.5, 0.4051], ["N", 0.1667, 0.8333, 0.4051], ["N", 0.0, 0.0, 0.4051], ["N", 0.1667, 0.3333, 0.4051], ["N", 0.3333, 0.6667, 0.4051], ["N", 0.3333, 0.1667, 0.4051], ["N", 0.5, 0.5, 0.4051], ["N", 0.6667, 0.8333, 0.4051], ["N", 0.5, 0.0, 0.4051], ["N", 0.6667, 0.3333, 0.4051], ["N", 0.8333, 0.6667, 0.4051], ["N", 0.8333, 0.1667, 0.4051], ["Ga", 0.0, 0.5, 0.3647], ["Ga", 0.1667, 0.8333, 0.3647], ["Ga", 0.0, 0.0, 0.3647], ["Ga", 0.1667, 0.3333, 0.3647], ["Ga", 0.3333, 0.6667, 0.3647], ["Ga", 0.3333, 0.1667, 0.3647], ["Ga", 0.5, 0.5, 0.3647], ["Ga", 0.6667, 0.8333, 0.3647], ["Ga", 0.5, 0.0, 0.3647], ["Ga", 0.6667, 0.3333, 0.3647], ["Ga", 0.8333, 0.6667, 0.3647], ["Ga", 0.8333, 0.1667, 0.3647], ["N", 0.1667, 0.6667, 0.3515], ["N", 0.3333, 1.0, 0.3515], ["N", 0.1667, 0.1667, 0.3515], ["N", 0.3333, 0.5, 0.3515], ["N", 0.5, 0.8333, 0.3515], ["N", 0.5, 0.3333, 0.3515], ["N", 0.6667, 0.6667, 0.3515], ["N", 0.8333, 1.0, 0.3515], ["N", 0.6667, 0.1667, 0.3515], ["N", 0.8333, 0.5, 0.3515], ["N", 0.0, 0.8333, 0.3515], ["N", 1.0, 0.3333, 0.3515], ["H", 0.3333, 1.0, 0.3305], ["H", 0.1667, 0.1667, 0.3305], ["H", 0.3333, 0.5, 0.3305], ["H", 0.5, 0.8333, 0.3305], ["H", 0.6667, 0.6667, 0.3305], ["H", 0.6667, 0.1667, 0.3305], ["H", 0.8333, 0.5, 0.3305], ["H", 0.0, 0.8333, 0.3305], ["H", 1.0, 0.3333, 0.3305], ["Ga", 0.0012, 0.5041, 0.9981], ["Ga", 0.1602, 0.8299, 0.9998], ["Ga", 0.9939, 0.996, 0.997], ["Ga", 0.1718, 0.3403, 0.9984], ["Ga", 0.3337, 0.6764, 0.9991], ["Ga", 0.3369, 0.1619, 0.9981], ["Ga", 0.5019, 0.4953, 0.997], ["Ga", 0.6634, 0.8298, 0.9971], ["Ga", 0.5127, 0.0036, 0.0012], ["Ga", 0.6685, 0.3313, 0.0021], ["Ga", 0.8327, 0.6672, 0.0075], ["Ga", 0.8411, 0.1684, 0.0023], ["N", 0.1643, 0.6671, 0.0135], ["N", 0.337, 0.9959, 0.012], ["N", 0.1678, 0.1659, 0.0106], ["N", 0.3395, 0.5068, 0.0114], ["N", 0.5039, 0.8352, 0.0136], ["N", 0.4998, 0.33, 0.0128], ["N", 0.6635, 0.6633, 0.0128], ["N", 0.831, 0.9959, 0.0127], ["N", 0.6735, 0.1688, 0.0151], ["N", 0.8337, 0.5, 0.0138], ["N", 0.9984, 0.8361, 0.0141], ["N", 0.0057, 0.3392, 0.013], ["Ga", 0.1666, 0.6665, 0.0533], ["Ga", 0.3342, 0.9997, 0.0529], ["Ga", 0.1667, 0.1667, 0.052], ["Ga", 0.3343, 0.5012, 0.0523], ["Ga", 0.5006, 0.8334, 0.0534], ["Ga", 0.4991, 0.333, 0.0531], ["Ga", 0.6636, 0.6663, 0.0537], ["Ga", 0.8327, 0.9984, 0.053], ["Ga", 0.6673, 0.1663, 0.0546], ["Ga", 0.834, 0.4986, 0.0544], ["Ga", 0.0017, 0.8361, 0.0544], ["Ga", 0.0017, 0.3349, 0.0532], ["N", 0.0, 0.5, 0.0668], ["N", 0.1667, 0.8333, 0.0668], ["N", 0.0, 0.0, 0.0668], ["N", 0.1667, 0.3333, 0.0668], ["N", 0.3333, 0.6667, 0.0668], ["N", 0.3333, 0.1667, 0.0668], ["N", 0.5, 0.5, 0.0668], ["N", 0.6667, 0.8333, 0.0668], ["N", 0.5, 0.0, 0.0668], ["N", 0.6667, 0.3333, 0.0668], ["N", 0.8333, 0.6667, 0.0668], ["N", 0.8333, 0.1667, 0.0668], ["Ga", 0.0, 0.5, 0.1072], ["Ga", 0.1667, 0.8333, 0.1072], ["Ga", 0.0, 0.0, 0.1072], ["Ga", 0.1667, 0.3333, 0.1072], ["Ga", 0.3333, 0.6667, 0.1072], ["Ga", 0.3333, 0.1667, 0.1072], ["Ga", 0.5, 0.5, 0.1072], ["Ga", 0.6667, 0.8333, 0.1072], ["Ga", 0.5, 0.0, 0.1072], ["Ga", 0.6667, 0.3333, 0.1072], ["Ga", 0.8333, 0.6667, 0.1072], ["Ga", 0.8333, 0.1667, 0.1072], ["N", 0.1667, 0.6667, 0.1204], ["N", 0.3333, 1.0, 0.1204], ["N", 0.1667, 0.1667, 0.1204], ["N", 0.3333, 0.5, 0.1204], ["N", 0.5, 0.8333, 0.1204], ["N", 0.5, 0.3333, 0.1204], ["N", 0.6667, 0.6667, 0.1204], ["N", 0.8333, 1.0, 0.1204], ["N", 0.6667, 0.1667, 0.1204], ["N", 0.8333, 0.5, 0.1204], ["N", 0.0, 0.8333, 0.1204], ["N", 1.0, 0.3333, 0.1204], ["Ga", 0.1667, 0.6667, 0.1608], ["Ga", 0.3333, 1.0, 0.1608], ["Ga", 0.1667, 0.1667, 0.1608], ["Ga", 0.3333, 0.5, 0.1608], ["Ga", 0.5, 0.8333, 0.1608], ["Ga", 0.5, 0.3333, 0.1608], ["Ga", 0.6667, 0.6667, 0.1608], ["Ga", 0.8333, 1.0, 0.1608], ["Ga", 0.6667, 0.1667, 0.1608], ["Ga", 0.8333, 0.5, 0.1608], ["Ga", 0.0, 0.8333, 0.1608], ["Ga", 1.0, 0.3333, 0.1608], ["N", 0.0, 0.5, 0.174], ["N", 0.1667, 0.8333, 0.174], ["N", 0.0, 0.0, 0.174], ["N", 0.1667, 0.3333, 0.174], ["N", 0.3333, 0.6667, 0.174], ["N", 0.3333, 0.1667, 0.174], ["N", 0.5, 0.5, 0.174], ["N", 0.6667, 0.8333, 0.174], ["N", 0.5, 0.0, 0.174], ["N", 0.6667, 0.3333, 0.174], ["N", 0.8333, 0.6667, 0.174], ["N", 0.8333, 0.1667, 0.174], ["Ga", 0.0, 0.5, 0.2144], ["Ga", 0.1667, 0.8333, 0.2144], ["Ga", 0.0, 0.0, 0.2144], ["Ga", 0.1667, 0.3333, 0.2144], ["Ga", 0.3333, 0.6667, 0.2144], ["Ga", 0.3333, 0.1667, 0.2144], ["Ga", 0.5, 0.5, 0.2144], ["Ga", 0.6667, 0.8333, 0.2144], ["Ga", 0.5, 0.0, 0.2144], ["Ga", 0.6667, 0.3333, 0.2144], ["Ga", 0.8333, 0.6667, 0.2144], ["Ga", 0.8333, 0.1667, 0.2144], ["N", 0.1667, 0.6667, 0.2277], ["N", 0.3333, 1.0, 0.2277], ["N", 0.1667, 0.1667, 0.2277], ["N", 0.3333, 0.5, 0.2277], ["N", 0.5, 0.8333, 0.2277], ["N", 0.5, 0.3333, 0.2277], ["N", 0.6667, 0.6667, 0.2277], ["N", 0.8333, 1.0, 0.2277], ["N", 0.6667, 0.1667, 0.2277], ["N", 0.8333, 0.5, 0.2277], ["N", 0.0, 0.8333, 0.2277], ["N", 1.0, 0.3333, 0.2277], ["H", 0.3333, 1.0, 0.2487], ["H", 0.1667, 0.1667, 0.2487], ["H", 0.3333, 0.5, 0.2487], ["H", 0.5, 0.8333, 0.2487], ["H", 0.6667, 0.6667, 0.2487], ["H", 0.6667, 0.1667, 0.2487], ["H", 0.8333, 0.5, 0.2487], ["H", 0.0, 0.8333, 0.2487], ["H", 1.0, 0.3333, 0.2487], ["Nd", 0.755, 0.9807, 0.7687], ["O", 0.5206, 0.5165, 0.619], ["O", 0.0416, 0.5767, 0.6671], ["O", 0.9052, 0.6666, 0.6137], ["O", 0.6379, 0.7958, 0.9606], ["Nd", 0.1437, 0.17, 0.6476], ["Nd", 0.842, 0.9675, 0.8384], ["O", 0.2195, 0.5044, 0.9025], ["O", 0.3428, 0.297, 0.9044], ["O", 0.1305, 0.4629, 0.7281], ["O", 0.5559, 0.7399, 0.9037], ["O", 0.4373, 0.0771, 0.9053], ["Nd", 0.4213, 0.1921, 0.8654], ["O", 0.1265, 0.8342, 0.9631], ["O", 0.8063, 0.8279, 0.6745], ["Si", 0.6681, 0.3709, 0.8097], ["Nd", 0.2327, 0.0292, 0.7213], ["O", 0.6836, 0.4361, 0.6669], ["O", 0.6255, 0.3853, 0.8866], ["O", 0.7984, 0.4685, 0.726], ["O", 0.7671, 0.467, 0.835], ["O", 0.2151, 0.3748, 0.7928], ["Si", 0.7029, 0.1801, 0.9517], ["Si", 0.909, 0.8964, 0.7009], ["O", 0.9448, 0.1246, 0.7997], ["Nd", 0.3619, 0.5402, 0.6449], ["O", 0.3933, 0.7525, 0.6721], ["O", 0.7292, 0.266, 0.8001], ["O", 0.178, 0.3557, 0.9603], ["O", 0.3779, 0.6804, 0.7798], ["O", 0.1882, 0.3562, 0.6196], ["Nd", 0.5327, 0.9315, 0.8822], ["Nd", 0.1996, 0.336, 0.8726], ["Nd", 0.2421, 0.7822, 0.6469], ["O", 0.8209, 0.7315, 0.9109], ["Nd", 0.0116, 0.3729, 0.9299], ["O", 0.347, 0.1414, 0.9602], ["Nd", 0.4837, 0.6755, 0.821], ["O", 0.5057, 0.2651, 0.8171], ["O", 0.1965, 0.2187, 0.7421], ["Nd", 0.6344, 0.5998, 0.8779], ["O", 0.4506, 0.9768, 0.6178], ["Nd", 0.7951, 0.3291, 0.8706], ["O", 0.7197, 0.7272, 0.8396], ["O", 0.6505, 0.1116, 0.6701], ["Nd", 0.9829, 0.6797, 0.9286], ["O", 0.5609, 0.0142, 0.7624], ["O", 0.0376, 0.9393, 0.8178], ["Nd", 0.6839, 0.2613, 0.7503], ["Nd", 0.013, 0.2203, 0.7163], ["Nd", 0.2474, 0.7963, 0.7716], ["O", 0.834, 0.1867, 0.6176], ["Nd", 0.4101, 0.597, 0.9369], ["O", 0.6459, 0.9251, 0.8147], ["Nd", 0.3181, 0.488, 0.7515], ["O", 0.3051, 0.1471, 0.6184], ["O", 0.8375, 0.953, 0.7238], ["O", 0.027, 0.3965, 0.8466], ["O", 0.2841, 0.6533, 0.6157], ["Nd", 0.1596, 0.6397, 0.8701], ["O", 0.4195, 0.4914, 0.8537], ["Nd", 0.8891, 0.6906, 0.8111], ["Nd", 0.8513, 0.3499, 0.6517], ["Nd", 0.7696, 0.0027, 0.6464], ["O", 0.9547, 0.5029, 0.899], ["Nd", 0.1713, 0.1448, 0.788], ["O", 0.8411, 0.1825, 0.9639], ["Si", 0.1429, 0.9415, 0.8422], ["O", 0.984, 0.5186, 0.9613], ["O", 0.1662, 0.0751, 0.8615], ["O", 0.9515, 0.789, 0.7159], ["Nd", 0.7554, 0.6391, 0.7458], ["O", 0.9616, 0.2202, 0.6703], ["O", 0.5325, 0.5382, 0.7311], ["O", 0.5637, 0.0353, 0.9621], ["O", 0.0616, 0.777, 0.8515], ["O", 0.9729, 0.0083, 0.6197], ["O", 0.7907, 0.787, 0.781], ["O", 0.1989, 0.7777, 0.9075], ["Nd", 0.036, 0.5999, 0.7129], ["O", 0.5949, 0.1255, 0.855], ["Nd", 0.9999, 0.3551, 0.798], ["O", 0.328, 0.9876, 0.6749], ["Nd", 0.7883, 0.9064, 0.9244], ["O", 0.6841, 0.3305, 0.6172], ["O", 0.7594, 0.9925, 0.8794], ["Nd", 0.5276, 0.3077, 0.9299], ["O", 0.2411, 0.0011, 0.768], ["O", 0.0269, 0.6348, 0.7821], ["O", 0.3408, 0.3491, 0.6729], ["O", 0.7325, 0.2124, 0.9193], ["O", 0.0575, 0.0365, 0.6922], ["Nd", 0.523, 0.3794, 0.6997], ["Nd", 0.3336, 0.92, 0.9417], ["O", 0.6641, 0.8085, 0.6193], ["Nd", 0.7386, 0.6387, 0.6416], ["O", 0.2998, 0.9875, 0.8312], ["Nd", 0.1657, 0.1668, 0.938], ["O", 0.6818, 0.3074, 0.9645], ["O", 0.2437, 0.8134, 0.7255], ["O", 0.9713, 0.9876, 0.9595], ["O", 0.5037, 0.4718, 0.9594], ["O", 0.863, 0.2158, 0.7508], ["O", 0.3343, 0.7167, 0.9624], ["Nd", 0.5191, 0.042, 0.8113], ["O", 0.0309, 0.1967, 0.9075], ["Nd", 0.4934, 0.1671, 0.6429], ["Nd", 0.4779, 0.949, 0.7003], ["O", 0.4826, 0.1734, 0.7196], ["O", 0.6929, 0.4713, 0.7831], ["O", 0.3891, 0.773, 0.8493]]}, "definitions": "The barrier for holes is the channel's valence edge less the insulator's, and that for electrons is the insulator's conduction edge less the channel's. By our own rule, the glass's valence edge passes over one filled level for every 20 anions, which in oxides usually puts it 0.2 to 0.7 eV under the highest, and with nitrogen can put it further. Its conduction edge passes over up to as many empty levels that are spread over fewer than ten atoms.", "run_times": ["r²SCAN and HSE06 on the channel's crystal in our DFT code (4 atoms): 11 s on 16 vCPUs (Intel Xeon).", "melt, quench and vibrations of the glass with PET-MAD, 6 runs (97 atoms): 2,297 to 3,322 s each on 4 vCPUs (AMD EPYC).", "r²SCAN relaxation of the glass in our DFT code, 6 runs (97 atoms): 269 to 788 s each on 16 vCPUs (Intel Xeon).", "levels of the glass in our DFT code, once with HSE06 and twice with dielectric-dependent PBE0, 6 runs (97 atoms): 354 to 674 s each on 16 vCPUs (Intel Xeon).", "melt and quench of the insulator on the channel with PET-MAD, 10 runs (279 atoms): 1,305 to 2,362 s each on 16 vCPUs (AMD EPYC).", "r²SCAN relaxation of the stack in our DFT code, 10 runs (369 atoms): 672 to 2,217 s each on 16 vCPUs (Intel Xeon)."]}